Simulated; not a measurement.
{"formula": "TiO", "space_group": "P1", "property": "band gap", "method": {"name": "HSE06, without phonons or spin–orbit coupling", "program": "dft", "known_error": "In our tests on seven magnetic oxides of Ti or V, HSE06's gap was 0.9 to 2.2 eV wider than the measured one."}, "notes": ["The least direct gap is taken within one spin.", "HSE06 can hold up moments and open a false gap in a compound that is really a metal, as many with one d electron or a mixed valence are.", "Coordinates of k are in the reciprocal axes of the conventional cell.", "The remaining notes are on the crystal's structure and ground state.", "r²SCAN+U can choose the wrong magnetic order, or give one to a crystal that really has none.", "A U can give moments to a compound with one d electron that really has none, as it does the metal SrVO₃, and VO₂, whose ions really pair."], "caution": "Some of these results are doubtful; see the notes after them.", "structure": {"cell": {"a": 5.268, "b": 5.218, "c": 5.952, "alpha": 105.46, "beta": 89.62, "gamma": 100.75}, "sites": [["Ti", "1a", 0, 0, 0], ["Ti", "1a", 0.0043, 0.0068, 0.4846], ["Ti", "1a", 0.2346, 0.4862, 0.3704], ["Ti", "1a", 0.2799, 0.499, 0.8458], ["Ti", "1a", 0.5284, 0.9892, 0.2334], ["Ti", "1a", 0.7524, 0.4692, 0.5949], ["Ti", "1a", 0.7574, 0.4552, 0.1136], ["O", "1a", 0.1092, 0.7327, 0.6772], ["O", "1a", 0.1284, 0.7385, 0.1728], ["O", "1a", 0.3738, 0.2486, 0.0588], ["O", "1a", 0.3863, 0.2311, 0.532], ["O", "1a", 0.6422, 0.7254, 0.4094], ["O", "1a", 0.6471, 0.7285, 0.9294], ["O", "1a", 0.9021, 0.2484, 0.8015]], "relaxed_in": "r²SCAN+U (U = 1.4 eV on Ti)", "starting_structure": "a calculated one from the Open Quantum Materials Database"}, "values": {"band_gap_eV": 0.64, "gap_type": "between opposite spins", "valence_top_at": "zone-boundary point k = (0.5, 0, 0)", "conduction_bottom_at": "zone-boundary point k = (0.5, −0.5, 0)", "least_direct_gap_eV": 1.04, "least_direct_gap_at": "zone-boundary point k = (0.5, 0, 0)", "sizes_of_the_largest_moments_within_atomic_spheres_μB": {"Ti": 1.02}}, "ground_state": {"method": "r²SCAN+U", "program": "dft", "energy_above_hull_meV_per_atom": 49, "band_gap_eV": 0.33, "magnetic_order": "ferrimagnetic"}, "notes_on_the_results": {"notes": ["Those differ slightly, which adds to the error of any difference between the runs, and can by itself fail a check.", "The valence top is in the majority spin, and the conduction bottom in the other.", "HSE06's state is the lower of two that were found with the d or f orbitals filled differently, by 4 meV per atom.", "The remaining notes are on the crystal's structure and ground state.", "Another structure of this formula, one from the Materials Project in space group P-62m, lies 36 meV per atom below the crystal.", "The lowest calculated mixture of competing phases rests on the fitted energy of Ti, with which that metal's compounds are usually off by 0.1 eV for each of its atoms, and seldom by over 0.3. Alloys and other metal-rich compounds of Ti are left out in r²SCAN+U, and one of them might lower the mixture."]}, "run_times": {"this_property": ["HSE06 single point with band energies (14 atoms, 48 k-points, bands at 6 k-points, spin-polarised): 17 min on 16 vCPUs (Intel Xeon).", "PBEsol+U single point, 2 runs (14 atoms, 18 k-points, spin-polarised): 17 to 20 s each on 4 vCPUs (Intel Xeon).", "PBEsol+U search for the lowest filling of the orbitals (14 atoms, 18 k-points, spin-polarised, light settings): 84 s on 4 vCPUs (Intel Xeon).", "HSE06 single point with band energies (14 atoms, 48 k-points, bands at 6 k-points, spin-polarised): 90 s on 16 vCPUs (Intel Xeon).", "Together these used 5.1 vCPU-hours."]}}